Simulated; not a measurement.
{"formula": "CsNaInI3", "space_group": "P2_1/m", "property": "electric field gradients and quadrupole couplings", "method": {"name": "r²SCAN+rVV10", "program": "dft", "known_error": "In our tests on 74 crystals, 83 quadrupole couplings of various elements lay typically 10% from the measured ones, and within 25% four times in five, though small ones can be far off."}, "notes": ["The gradients are for atoms at rest. Vzz is the tensor's principal value of largest size. A coupling is the size of eQVzz/h, for the isotope's tabulated quadrupole moment Q (Stone, IAEA, INDC(NDS)-0833, 2021). A site's number counts its element's sites in the structure's order.", "Spin–orbit coupling is left out, which can move the gradients at and beside In and I. In our tests it moved some heavy elements' by next to nothing, and Bi's in Bi₂Se₃ by over half.", "The remaining notes are on the crystal's structure and ground state.", "The gap of a halide in r²SCAN+rVV10 is typically 25 to 35% too narrow, by our tests."], "caution": "Some of these results are doubtful; see the notes after them.", "values": {"sites": {"Cs": {"Vzz_1e21_V_per_m2": -3.3, "asymmetry": 0.55, "isotope": "133Cs", "quadrupole_coupling_size_MHz": 0.273, "highest_NQR_line_MHz": 0.057}, "Na": {"Vzz_1e21_V_per_m2": -0.24, "asymmetry": 0.68, "isotope": "23Na", "quadrupole_coupling_size_MHz": 0.611, "highest_NQR_line_MHz": 0.328}, "In": {"Vzz_1e21_V_per_m2": 3.33, "asymmetry": 0.88, "isotope": "115In", "quadrupole_coupling_size_MHz": 62.2, "highest_NQR_line_MHz": 9.69}, "I1": {"Vzz_1e21_V_per_m2": 7.25, "asymmetry": 0.81, "Vzz_axis": "along b", "isotope": "127I", "quadrupole_coupling_size_MHz": 121, "highest_NQR_line_MHz": 32.9}, "I2": {"Vzz_1e21_V_per_m2": 10.8, "asymmetry": 0.07, "Vzz_axis": "towards a neighbouring In", "isotope": "127I", "quadrupole_coupling_size_MHz": 180, "highest_NQR_line_MHz": 54.0}, "I3": {"Vzz_1e21_V_per_m2": -5.07, "asymmetry": 0.73, "Vzz_axis": "at 31° to its shortest bond (to Na)", "isotope": "127I", "quadrupole_coupling_size_MHz": 84.4, "highest_NQR_line_MHz": 23.3}}}, "structure": {"cell": {"a": 9.085, "b": 5.358, "c": 11.454, "beta": 112.58}, "sites": [["Cs", "2e", 0.2397, 0.25, 0.2678], ["Na", "2e", 0.1564, 0.25, 0.6415], ["In", "2e", 0.6923, 0.25, 0.1199], ["I", "2e", 0.0859, 0.25, 0.8914], ["I", "2e", 0.5282, 0.25, 0.8213], ["I", "2e", 0.7849, 0.25, 0.4818]], "relaxed_in": "r²SCAN+rVV10", "starting_structure": "a calculated one from the Alexandria database"}, "ground_state": {"method": "r²SCAN+rVV10", "program": "dft", "energy_above_hull_meV_per_atom": 68, "magnetic_order": "none"}, "notes_on_the_results": {"notes": ["By Löwdin's projections, I1's p orbital along the axis of Vzz holds 1.73 electrons, and the two across it 1.82 each on average; I2's p orbital along the axis of Vzz holds 1.73 electrons, and the two across it 1.79 each on average; I3's p orbital along the axis of Vzz holds 1.86 electrons, and the two across it 1.85 each on average. These counts move charge from anions to cations, so they compare only between sites with like neighbours, and to about 0.03 electron. In our tests an imbalance of under 0.2 electron followed the gradient poorly.", "Where the asymmetry is near 1, Vzz's sign and axis say little."]}, "run_times": {"this_property": ["r²SCAN+rVV10 single point with electric field gradients (12 atoms, 96 k-points): 18 s on 16 vCPUs (Intel Xeon).", "r²SCAN+rVV10 single point (12 atoms, 96 k-points): 32 s on 16 vCPUs (Intel Xeon).", "Together these used 13 vCPU-minutes."]}}